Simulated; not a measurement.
{"formula": "HfO2", "space_group": "Pca2_1", "property": "thermal expansion", "method": {"name": "the quasi-harmonic approximation to first order (Grüneisen's relation), by finite displacements in r²SCAN", "program": "The DFT code for the forces and stresses, with our own scripts for the phonons and their sums", "known_error": "In our test of r²SCAN on 31 insulators without moments, mostly simple and all bonded in three dimensions, the mean coefficient near 300 K was typically 9% from the measured one, and nine in ten were within 20%, while the seven whose axes were compared, all uniaxial, were typically 1 × 10⁻⁶/K off along an axis and 4 at worst, which a crystal that expands more may exceed."}, "notes": ["The phonons are frozen waves at one special wavevector, in a supercell of 24 atoms, with the crystal pulled and pushed by up to 0.8%.", "The modes and the stiffness are kept as at 0 K, so above 300 K a real crystal's coefficient usually rises further than these do.", "The full quasi-harmonic approximation, which lets the crystal soften as it swells, tends to overshoot in insulators. Here it takes each frequency as a straight line in the strain, which raised its value by 1 to 8% in our test on seven cubic crystals.", "In our test, a finer set of wavevectors typically moved the Grüneisen parameter of a group of modes by under 0.1, but by up to 0.4, and its mean frequency by up to 6%.", "Left out are defects, melting and other changes of phase, and any anharmonicity beyond the modes' shift with strain.", "A mean coefficient is over the directions, and at one temperature unless a range is named. The bulk moduli are Reuss's bound. Those at 0 and 300 K are the static lattice's at those temperatures' volumes, so they have only the softening that comes from swelling. The modes are grouped by frequency, and their Grüneisen parameters are weighted by heat capacity. Those, the thermal pressures and any compliances are at the volume of 0 K with zero-point motion, and the mean coefficient is the thermal pressure over three times the modulus there.", "The values leave out spin–orbit coupling.", "The remaining notes are on the crystal's structure and ground state.", "The gap in r²SCAN is typically 20 to 30% too narrow, by our tests."], "values": {"mean_linear_expansion_at_300_K_1e-6_per_K": 6.9, "expansion_by_axis_at_300_K_1e-6_per_K": {"a": 8.7, "b": 5.5, "c": 6.5}, "thermal_pressure_by_axis_at_300_K_MPa_per_K": {"a": 4.7, "b": 4.4, "c": 4.3}, "compliances_at_0_K_per_TPa": {"S11": 3.18, "S22": 2.96, "S33": 2.81, "S12": -0.91, "S13": -0.53, "S23": -0.72}, "mean_linear_expansion_by_temperature_1e-6_per_K": {"100 K": 3.0, "200 K": 5.6, "300 K": 6.9, "400 K": 7.6, "500 K": 8.0, "700 K": 8.3, "1000 K": 8.6, "1300 K": 8.6}, "mean_linear_expansion_from_300_to_1000_K_1e-6_per_K": 8.1, "fully_quasi_harmonic_expansion_at_300_K_1e-6_per_K": 7.2, "mean_gruneisen_parameter_at_300_K": 1.59, "mean_frequency_by_third_of_the_modes_cm-1": {"lowest": 149, "middle": 359, "highest": 590}, "gruneisen_parameter_by_third_of_the_modes": {"lowest": 1.7, "middle": 1.8, "highest": 1.1}, "part_of_mean_expansion_by_third_of_the_modes_1e-6_per_K": {"lowest": 3.2, "middle": 2.6, "highest": 1.1}, "thermal_pressure_at_300_K_MPa_per_K": 4.5, "zero_point_swelling_percent_of_volume": 0.62, "volume_at_300_K_Å3_per_atom": 11.24, "density_at_300_K_g_per_cm3": 10.37, "static_bulk_modulus_GPa": 223, "bulk_modulus_at_0_K_GPa": 216, "bulk_modulus_at_300_K_GPa": 211, "heat_capacity_at_constant_pressure_at_300_K_J_per_K_mol_atoms": 19.1, "specific_heat_at_300_K_J_per_g_K": 0.272}, "measured": ["Measured on HfO2 (PbCl2 type, Pnma): bulk modulus 340 GPa.", "Measured on HfO2 (phase not stated): density 10.2 g/cm³.", "Measured on HfO2 (phase not stated): density 10.108 g/cm³ (X-ray diffraction).", "Measured on HfO2 (P21/c): heat capacity 60.3 J/(mol K) (298.15 K, evaluated compilation).", "Measured on HfO2 (phase not stated): heat capacity 60.25 J/(mol K), or 20.08 J/(K·mol of atoms) (298.15 K).", "Measured on HfO2 (phase not stated): linear thermal expansion coefficient 5.9 10⁻⁶/K.", "Measured on HfO2 (monoclinic, P21/c): linear thermal expansion coefficient 6.1 10⁻⁶/K.", "Measured on HfO2 (phase not stated): linear thermal expansion coefficient 6.45 10⁻⁶/K (293 to 1973 K).", "Measured on HfO2 (monoclinic, P21/c): linear thermal expansion coefficient 6.45 10⁻⁶/K (298 to 1973 K).", "Measured on HfO2 (phase not stated): linear thermal expansion coefficient 6.5 10⁻⁶/K.", "Measured on HfO2 (phase not stated): linear thermal expansion coefficient 6 10⁻⁶/K.", "Measured on HfO2 (monoclinic, P21/c): linear thermal expansion coefficient 5.8 10⁻⁶/K (polycrystal, 298 to 1573 K).", "Measured on HfO2 (phase not stated): linear thermal expansion coefficient 6.5 10⁻⁶/K (298 to 573 K, typical insulator ceramic).", "Measured on HfO2 (P21/c): volume 11.53 Å³/atom (diffraction)."], "structure": {"cell": {"a": 5.247, "b": 5.03, "c": 5.059}, "sites": [["Hf", "4a", 0.0325, 0.233, 0], ["O", "4a", 0.133, 0.43, 0.3604], ["O", "4a", 0.2321, 0.9612, 0.7499]], "relaxed_in": "r²SCAN", "starting_structure": "a calculated one from the Materials Project"}, "ground_state": {"method": "r²SCAN", "program": "dft", "energy_above_hull_meV_per_atom": 20, "magnetic_order": "none"}, "notes_on_the_results": {"notes": ["The wavevectors were chosen by the learned potentials PET-OMAD and PET-MAD, which give 6.0 and 6.8 × 10⁻⁶/K for the mean coefficient, on structures that the potentials relaxed and DFT didn't. In our tests such a set typically missed a denser one's mean coefficient by 1%, and one time in ten by 4%, and an axis by three times as much.", "No mode at these wavevectors has a negative Grüneisen parameter.", "In DFT the crystal passes our test of stability at the wavevectors that give these numbers, near the volume that zero-point motion gives it. It is stable throughout the zone in the learned potentials PET-OMAD, PET-MAD and PET-OMat, on structures that the potentials relaxed and DFT didn't.", "A separate calculation of its harmonic spectrum, by frozen waves, found no imaginary mode at its own wavevectors.", "The remaining notes are on the crystal's structure and ground state.", "The crystal lies 20 meV per atom above another structure of this formula, a measured one (COD 1528988) in space group P2_1/c."]}, "run_times": {"this_property": ["The learned potential PET-OMAD, relaxation, and quasi-harmonic phonons in supercells (12-atom unit cell): 99 s on 4 vCPUs (Intel Xeon).", "The learned potential PET-MAD, relaxation, and quasi-harmonic phonons in supercells (12-atom unit cell): 2.0 min on 4 vCPUs (Intel Xeon).", "The learned potential PET-OMat, relaxation, and quasi-harmonic phonons in supercells (12-atom unit cell): 1.8 min on 4 vCPUs (AMD EPYC).", "r²SCAN single point, 86 runs: from 13 s (12 atoms, 180 k-points) to 68 s (24 atoms, 40 k-points) on 4 vCPUs (AMD EPYC), summing to 41 min.", "Together these used 3.1 vCPU-hours."]}}